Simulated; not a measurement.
{"formula": "Ho2O2Se", "space_group": "P-3m1", "property": "lattice thermal conductivity", "of": {"temperature_K": 300}, "method": {"name": "the phonons' Boltzmann equation with three-phonon, four-phonon and isotope scattering, and wave-like tunnelling between branches, on forces from r²SCAN", "program": "Our DFT code, phono3py 4.13 and FourPhonon 1.3, with our own scripts for the force constants", "known_error": "In our test of r²SCAN near 300 K on 44 crystals that are bonded in three dimensions, it lay typically 13% above single crystals' measured values and 50% above polycrystals', and one in ten was off by a factor of 2."}, "notes": ["The crystal is taken as perfectly ordered, and any mixing of its elements on one kind of site, as in a solid solution, would usually lower the conductivity, and greatly if their masses differ widely.", "The conductivity is a mean over directions, for the perfect lattice as it is at 0 K, whether or not that survives to this temperature.", "The force constants were fitted to the forces in 114 randomly displaced supercells, with Born charges found by perturbation theory in our DFT code with r²SCAN.", "The strongest bonds set the cubic forces' share, which says little of a loosely held atom.", "The carriers' medians are weighted by the heat that each mode carries, and that of the free path needn't be the product of the other two. These medians follow whichever modes still carry the heat, so more scattering can raise them.", "Branches are counted from the lowest at each wavevector.", "The phonons' mesh has 2,601 wavevectors, and a listed mode's share of the heat is that of all its equivalent wavevectors together. The modes nearest Γ also stand for the longer waves that the mesh misses, so their shares, and those of the lowest frequencies, depend on the mesh.", "Tunnelling between branches is in the conductivity, and is left out of the shares of the heat and of the medians.", "The grains' walls are taken to scatter every phonon. The values by axis within one grain have the bulk crystal's tunnelling.", "The 4f levels of Ho, which scatter phonons and hold heat in a real crystal, are left out.", "Wavevectors q are in the reciprocal axes of the conventional cell.", "Our tests of these vibrations against measurement had no crystal with a partly filled 4f shell in the core.", "The remaining notes are on the crystal's structure and ground state.", "Ho is calculated as trivalent, with its 4f electrons held in the core, so their moment and levels are left out. Its PAW file is pslibrary's, regenerated with an added f projector that was set by agreement with VASP.", "The gap in r²SCAN is usually too narrow, but the 4f levels that are left out, above all Pr's and Tb's, can really lie inside a wide gap, and make the real one narrower still."], "values": {"conductivity_W_per_m_K": 16, "conductivity_by_axis_W_per_m_K": {"a": 18, "b": 18, "c": 11}, "isotopically_pure_conductivity_W_per_m_K": 16, "conductivity_in_100_nm_grains_W_per_m_K": 9.7, "conductivity_by_axis_within_one_100_nm_grain_W_per_m_K": {"a": 11, "b": 11, "c": 6.3}, "frequency_below_which_heat_is_carried_in_100_nm_grains_cm-1": {"50%": 96, "90%": 154}, "percent_of_heat_by_the_lowest_three_branches_in_100_nm_grains": 69, "lattice_thermal_diffusivity_mm2_per_s": 7.4, "isochoric_heat_capacity_MJ_per_m3_K": 2.12, "heat_carriers": {"median_free_path_nm": 44, "median_speed_km_per_s": 2.3, "median_lifetime_ps": 21, "percent_of_heat_capacity_that_carries_half_the_heat": 4.2}, "frequency_below_which_heat_is_carried_cm-1": {"50%": 84, "90%": 139}, "percent_of_heat_by_frequency_cm-1": {"0 to 20": 2, "20 to 40": 15, "40 to 60": 15, "60 to 80": 15, "80 to 100": 18, "100 to 120": 17, "120 to 140": 8, "140 to 160": 5, "160 to 180": 2, "over 180": 3}, "percent_of_heat_by_branch": {"1": 25, "2": 27, "3": 26, "4": 10, "5": 5, "6": 2, "7 to 15": 6}, "modes_that_carry_the_most_heat": [{"branch": 3, "at": "q = (1/17, 0, 0)", "equivalent_wavevectors": 6, "frequency_cm-1": 29, "speed_km_per_s": 4.9, "lifetime_ps": 120, "percent_of_heat": 3.9}, {"branch": 3, "at": "q = (1/17, 0, 1/9)", "equivalent_wavevectors": 6, "frequency_cm-1": 41, "speed_km_per_s": 4.9, "lifetime_ps": 56, "percent_of_heat": 1.6}, {"branch": 1, "at": "q = (0, 1/17, 1/9)", "equivalent_wavevectors": 6, "frequency_cm-1": 23, "speed_km_per_s": 2.8, "lifetime_ps": 160, "percent_of_heat": 1.5}, {"branch": 1, "at": "q = (1/17, 0, 0)", "equivalent_wavevectors": 6, "frequency_cm-1": 16, "speed_km_per_s": 2.6, "lifetime_ps": 150, "percent_of_heat": 1.4}, {"branch": 2, "at": "q = (0, 1/17, 1/9)", "equivalent_wavevectors": 6, "frequency_cm-1": 23, "speed_km_per_s": 2.8, "lifetime_ps": 140, "percent_of_heat": 1.3}, {"branch": 3, "at": "q = (0, 0, 1/9)", "equivalent_wavevectors": 2, "frequency_cm-1": 27, "speed_km_per_s": 5.0, "lifetime_ps": 110, "percent_of_heat": 1.3}, {"branch": 2, "at": "q = (1/17, 0, 1/9)", "equivalent_wavevectors": 6, "frequency_cm-1": 24, "speed_km_per_s": 2.9, "lifetime_ps": 110, "percent_of_heat": 1.0}, {"branch": 1, "at": "q = (0, 2/17, 1/9)", "equivalent_wavevectors": 6, "frequency_cm-1": 35, "speed_km_per_s": 2.4, "lifetime_ps": 190, "percent_of_heat": 1.0}], "heat_capacity_weighted_anharmonic_linewidth_percent_of_frequency": 1.0, "cubic_forces_at_classical_thermal_displacements_percent_of_harmonic": 14, "four_phonon_percent_of_heat_carrying_phonons_scattering": 6, "tunnelling_percent_of_conductivity": 1}, "structure": {"cell": {"a": 3.8, "c": 6.754}, "sites": [["Ho", "2d", "1/3", "2/3", 0.2915], ["O", "2d", "1/3", "2/3", 0.6253], ["Se", "1a", 0, 0, 0]], "relaxed_in": "r²SCAN", "starting_structure": "a measured one from the Crystallography Open Database"}, "ground_state": {"method": "r²SCAN", "program": "our DFT code", "energy_above_hull_meV_per_atom": 0, "magnetic_order_without_4f_moments": "none"}, "notes_on_the_results": {"notes": ["The conductivity would be 8% higher without four-phonon scattering, and 3% lower in the relaxation-time approximation.", "Our own correction for the longest sound waves, which phono3py's mesh samples poorly, gives 6% of the conductivity.", "By the fitted force constants, the lowest optical mode at Γ is 106 cm⁻¹, moving the atoms mostly perpendicular to c, with 98% of its kinetic energy on Ho; and the lowest mode of the waves that double the cell, at A, is 61 cm⁻¹, moving the atoms mostly perpendicular to c, with 93% of its kinetic energy on Ho.", "A separate calculation of its harmonic spectrum, by frozen waves, found no imaginary mode at its own wavevectors.", "The remaining notes are on the crystal's structure and ground state.", "An estimate puts this formula's other structure higher. It rests on a stored DFT result in VASP's r²SCAN+rVV10, shifted by a fit to the scale of our DFT code's r²SCAN. Only the shift depends on a structure that a learned potential relaxed."]}, "run_times": {"this_property": ["Drawing of randomly displaced supercells: 1 s on 4 vCPUs (AMD EPYC).", "Our DFT code, r²SCAN single point, 118 runs: from 7 s (20 atoms, 2×2×2 k-mesh) to 29 s (30 atoms, 18 k-points) on 4 vCPUs (AMD EPYC), summing to 28 min.", "Our DFT code, r²SCAN DFPT permittivity and Born charges with their ground state (5 atoms, 196 k-points, 256-point k-mesh for the field's response in a reduced basis, 864-point k-mesh for the sum of the electric susceptibility): 82 s on 4 vCPUs (AMD EPYC).", "phono3py and FourPhonon, phonon Boltzmann transport with three-phonon scattering and randomly sampled four-phonon processes, after a fit of force constants to given forces (5 atoms, 2,601 three-phonon q-points): 2.6 min on 16 vCPUs (Intel Xeon).", "Together these used 2.7 vCPU-hours."]}}